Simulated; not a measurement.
{"formula": "Bi4O3(BO3)2", "space_group": "P2_1/c", "property": "the electronic and static permittivities, Born charges and optical vibrations at Γ", "method": {"name": "the dielectric response, starting from the crystal as relaxed in PBE0", "program": "our DFT code", "run_in": "PBE0", "by_quantity": ["birefringence: PBE0, of the electrons alone, at long wavelengths; in size", "refractive index: PBE0, of the electrons alone, at long wavelengths"], "in_general": "Perturbation theory gives the electronic permittivity and, except in most magnets, the Born charges. Where it can't take the ground state's functional, another stands in. Harmonic vibrations give the ions' part. Against measurements, r²SCAN's electronic permittivity was typically 5% off (HSE06's 2%), at worst 31% high or 66% low, and the top frequency 3%. Across 120 crystals, r²SCAN's static permittivity was typically 4% off below 20, and 21% above. Our DFT code gives the electrons' response and force constants. A repeat uses VASP. Our own scripts take slopes where runs give only forces or Berry phases, impose symmetry and sum rules, find the modes, and apply Gonze and Lee's formulas.", "caveats": ["Our DFT code calculated the response to a field and the vibrations at Γ by perturbation theory in PBE0, for the relaxed crystal. The force constants come from a coarser k-mesh than usual, and are corrected by the change that r²SCAN shows between the two. The field's k-mesh was a little too coarse. So the response is corrected by two thirds of the change that r²SCAN shows from that mesh to a converged one, since HSE06's electronic permittivity changed by about that share in our tests.", "Those differ slightly, which adds to the error of any difference between the runs, and can by itself fail a check."]}, "caution": "Some of these results are doubtful; see the notes after them.", "values": {"electronic_permittivity": 4.63, "static_permittivity": null, "refractive_index": 2.151, "birefringence": 0.045, "lowest_optical_vibration_at_Γ_in_cm⁻¹": 21, "highest_vibration_at_Γ_without_the_longitudinal_shift_in_cm⁻¹": 1360, "highest_vibration_at_Γ_with_the_longitudinal_shift_in_cm⁻¹": 1363}, "structure": {"cell": {"a": 11.158, "b": 6.667, "c": 11.099, "beta": 90.71}, "sites": [["Bi", "4e", 0.0058, 0.0804, 0.1567], ["Bi", "4e", 0.1555, 0.5703, 0.0205], ["Bi", "4e", 0.3037, 0.0538, 0.9866], ["Bi", "4e", 0.4948, 0.0156, 0.3482], ["B", "4e", 0.2528, 0.237, 0.765], ["B", "4e", 0.2744, 0.7343, 0.2447], ["O", "4e", -0.0017, 0.608, 0.8985], ["O", "4e", 0.1156, 0.5958, 0.5033], ["O", "4e", 0.1572, 0.6791, 0.2186], ["O", "4e", 0.1803, 0.231, 0.866], ["O", "4e", 0.2125, 0.1856, 0.158], ["O", "4e", 0.3112, 0.725, 0.8596], ["O", "4e", 0.3516, 0.7575, 0.6477], ["O", "4e", 0.3655, 0.1616, 0.7821], ["O", "4e", 0.4216, 0.1541, 0.512]], "relaxed_in": "PBE0", "starting_structure": "a measured one from the Crystallography Open Database"}, "notes_on_the_results": {"notes": ["Our DFT code calculated the response to a field and the vibrations at Γ by perturbation theory in PBE0, for the relaxed crystal. The force constants come from a coarser k-mesh than usual, and are corrected by the change that r²SCAN shows between the two. The field's k-mesh was a little too coarse. So the response is corrected by two thirds of the change that r²SCAN shows from that mesh to a converged one, since HSE06's electronic permittivity changed by about that share in our tests. Uncorrected, its mean is 4.56.", "Electronic permittivity ε∞, with the ions held: 4.51 along b, and from 4.65 to 4.71 in the plane of a and c, with a mean of 4.63. Well below the gap and above the vibrations, the mean gives a refractive index of 2.151, and the birefringence is 0.045.", "Born charges in e, as means over directions, with their range over an element's sites: Bi +4.35 to +4.69, B +2.21 to +2.24, O −2.75 to −2.26.", "The static permittivity is too unsure to count as a result. A polar vibration, at 21 cm⁻¹, is too near zero to tell whether the crystal would distort, since for such a vibration a real frequency under 26 cm⁻¹ can't be told from an imaginary one. As calculated, the static permittivity would be 377 along b, and from 18.0 to 51.3 in the plane of a and c, with a mean of 149. The polar vibrations' mean frequency, weighted by what each adds and taken over inverse squares, is only roughly 22 cm⁻¹.", "Optical vibrations at Γ, without the longitudinal shift, run from 21 to 1360 cm⁻¹, and number 177. The lowest one's kinetic energy is 56% Bi and 40% O, and the highest one's 74% B and 26% O. With the field that a long polar wave brings, the highest frequency in any direction is 1363 cm⁻¹."], "on_the_method": {"caveats": ["The static permittivity is too unsure to count as a result. A polar vibration, at 21 cm⁻¹, is too near zero to tell whether the crystal would distort, since for such a vibration a real frequency under 26 cm⁻¹ can't be told from an imaginary one."]}}, "run_times": {"this_calculation": ["Our DFT code, PBE0 DFPT Γ-point phonons with their ground state (60 atoms, 8 k-points): 4.1 h on 32 vCPUs (AMD EPYC).", "Our DFT code, r²SCAN DFPT Γ-point phonons with their ground state, 2 runs (60 atoms): 3.1 min (8 k-points) and 4.0 min (12 k-points) on 16 vCPUs (AMD EPYC).", "Our DFT code, PBE0 single point (60 atoms, 4 k-points): 60 s on 16 vCPUs (AMD EPYC).", "Our DFT code, PBE0 DFPT permittivity and Born charges with their ground state (60 atoms, 4 k-points): 9.6 min on 32 vCPUs (AMD EPYC).", "Our DFT code, r²SCAN DFPT permittivity and Born charges with their ground state (60 atoms, 4 k-points): 4.4 min on 16 vCPUs (Intel Xeon).", "Our DFT code, r²SCAN DFPT permittivity and Born charges with their ground state (60 atoms, 12 k-points, further k-points of its own for the field's response): 60 s on 16 vCPUs (AMD EPYC).", "Together these used 141 vCPU-hours."]}}